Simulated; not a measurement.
{"title": "The residual resistivity of amorphous Ru36Al54C10", "composition, at.%": {"Ru": 35.7, "Al": 54.3, "C": 10.0}, "series": ["The residual resistivity of amorphous Ru–Al–C with Ru:Al about 2:3", "The residual resistivity of amorphous Ru–Al–C with about 10 at.% C"], "method": "The Kubo–Greenwood formula, summed by our own script on the levels and velocities of plane-wave PAW DFT in VASP 6.6.1, in r²SCAN, PBEsol and LDA, all on structures that PBEsol relaxed at 520 eV on 2×2×2 k-points. Each method has one self-consistent run on each cell, on 8 other inequivalent k-points, at 400 eV, with a Gaussian smearing of 0.1 eV and the PBE PAW datasets C, Al and Ru. The runs have no spin, and no moments were tried. A periodic cell conducts perfectly by itself, so each one's conductivity, as a mean over directions, was summed with an added scattering rate η of 0.1 to 0.5 eV (a Lorentzian's half width), and fitted to 1/(ρ + aη) + cη. The result is the cells' mean ρ, and the extrapolation is our own. The atoms are at rest, so it leaves out phonons, as well as grain boundaries, surfaces, spin–orbit coupling and localisation beyond the cell.", "structures found by": "Three glasses of 140 atoms in a cube were quenched on the learned potential PET-MAD-XS, which has no spin, with every mass set to 40 u. Each random packing was held at 4200 K for 4 ps, cooled to 1260 K at a fixed volume, in 20 ps, and then further at zero pressure. The learned potential PET-MAD relaxed its atoms, and PBEsol then relaxed those and its volume. That is a far faster quench than any real one, and a deposited film may be less dense, differently ordered, partly crystalline or of several phases.", "our tests": "We haven't tested the size of the glass's cell, or the speed of its quench.", "lab check": "This method missed its lab check on glasses. r²SCAN (or PBEsol, for one with moments) was off by a factor of 1.5 on average, where our limit for passing is 1.35, against the measured resistivities of 14 amorphous alloys of transition metals with Si, Al or N. It was too low for 12 of them, and sevenfold too low for the richest in Si. It also put two of Ti with Si in the wrong order, among three pairs that differ only in composition. All were of two elements, only one had N, and none had Cu, Ru, Rh, Ir, B, C, O or two transition metals.", "doubts": ["Some of these results are doubtful; see the notes after them."], "results": {"r²SCAN": {"the residual resistivity, in µΩ·cm": 405, "the same from each cell alone, µΩ·cm": [369, 358, 489], "the same from η of 0.2 to 0.6 eV, µΩ·cm": 398, "states at the Fermi level, per eV and atom": 0.32}, "PBEsol": {"the residual resistivity, in µΩ·cm": 376, "the same from each cell alone, µΩ·cm": [341, 340, 447], "the same from η of 0.2 to 0.6 eV, µΩ·cm": 368, "states at the Fermi level, per eV and atom": 0.35}, "LDA": {"the residual resistivity, in µΩ·cm": 373, "the same from each cell alone, µΩ·cm": [339, 337, 443], "the same from η of 0.2 to 0.6 eV, µΩ·cm": 365, "states at the Fermi level, per eV and atom": 0.35}}, "the methods' range, as % of their mean": 8, "each element's rough share of the states at the Fermi level within the atoms' spheres, in r²SCAN, %": {"Ru": 88, "Al": 9, "C": 3}, "the relaxed cells, in PBEsol": {"density, g/cm³": 6.25, "shortest and typical distance from an atom of the first element to the nearest of the second, Å": {"C–C": [1.39, 3.18], "C–Ru": [1.88, 1.98], "C–Al": [1.93, 2.12], "Ru–Ru": [2.63, 2.83], "Ru–Al": [2.35, 2.47], "Al–Al": [2.43, 2.64]}}, "the first cell": {"vectors, Å": [[12.445, 0.0, 0.0], [0.0, 12.445, 0.0], [0.0, 0.0, 12.445]], "atoms, Å": [["C", 2.76, 0.16, 4.98], ["C", 3.03, 6.38, 4.47], ["C", 4.92, 10.78, 0.88], ["C", 0.47, 9.24, 4.55], ["C", 5.83, 7.75, 4.53], ["C", 6.05, 1.03, 9.64], ["C", 11.53, 9.55, 4.41], ["C", 9.89, 8.56, 1.19], ["C", 1.64, 12.05, 9.83], ["C", 10.17, 9.13, 10.0], ["C", 11.33, 11.18, 7.42], ["C", 3.67, 1.59, 7.59], ["C", 9.28, 7.59, 4.77], ["C", 10.44, 4.46, 5.61], ["Al", 11.49, 5.12, 9.02], ["Al", 12.29, 6.98, 3.41], ["Al", 1.68, 6.27, 9.27], ["Al", 0.34, 10.62, 2.87], ["Al", 2.56, 2.45, 4.22], ["Al", 8.29, 7.84, 12.24], ["Al", 8.25, 10.12, 10.19], ["Al", 12.44, 2.58, 9.25], ["Al", 3.41, 3.56, 6.93], ["Al", 4.0, 8.26, 9.11], ["Al", 8.96, 6.51, 9.88], ["Al", 10.77, 11.71, 1.44], ["Al", 12.14, 9.63, 10.75], ["Al", 6.37, 2.56, 0.1], ["Al", 2.3, 12.35, 6.95], ["Al", 8.72, 10.09, 1.95], ["Al", 11.73, 3.64, 0.52], ["Al", 0.86, 7.11, 11.57], ["Al", 8.2, 4.45, 11.48], ["Al", 2.6, 3.72, 9.87], ["Al", 12.39, 5.65, 6.17], ["Al", 5.02, 2.1, 3.0], ["Al", 7.5, 0.15, 1.45], ["Al", 6.43, 4.42, 9.17], ["Al", 4.82, 4.42, 11.23], ["Al", 9.63, 12.32, 11.42], ["Al", 6.42, 4.82, 3.08], ["Al", 11.99, 4.3, 3.57], ["Al", 6.56, 8.06, 1.76], ["Al", 6.8, 12.36, 11.16], ["Al", 6.57, 12.29, 6.29], ["Al", 2.73, 10.92, 1.41], ["Al", 9.88, 6.11, 7.06], ["Al", 8.8, 0.85, 3.75], ["Al", 3.21, 1.98, 1.06], ["Al", 2.38, 4.67, 0.18], ["Al", 8.91, 3.93, 8.67], ["Al", 7.72, 10.22, 7.47], ["Al", 6.7, 2.06, 7.82], ["Al", 12.15, 7.97, 7.86], ["Al", 11.93, 8.5, 1.01], ["Al", 11.26, 1.7, 2.75], ["Al", 2.49, 5.08, 2.69], ["Al", 4.48, 11.36, 4.84], ["Al", 7.75, 7.93, 6.22], ["Al", 4.31, 1.27, 10.98], ["Al", 10.99, 1.08, 5.3], ["Al", 2.33, 9.27, 7.05], ["Al", 9.93, 1.31, 9.04], ["Al", 9.03, 4.33, 2.42], ["Al", 2.44, 7.3, 1.26], ["Al", 6.85, 2.54, 4.87], ["Al", 4.99, 10.01, 7.2], ["Al", 2.7, 6.28, 6.86], ["Al", 10.21, 9.8, 6.36], ["Al", 10.78, 5.65, 11.77], ["Al", 1.03, 0.48, 1.68], ["Al", 9.17, 2.19, 0.29], ["Al", 1.18, 2.26, 11.69], ["Al", 0.67, 2.59, 6.15], ["Al", 6.86, 8.06, 8.99], ["Al", 8.91, 1.96, 6.56], ["Al", 5.57, 8.48, 11.28], ["Al", 3.52, 8.99, 3.33], ["Al", 2.32, 9.47, 11.6], ["Al", 12.25, 12.4, 10.62], ["Al", 9.92, 6.61, 1.69], ["Al", 7.75, 5.17, 5.51], ["Al", 12.35, 11.21, 5.72], ["Al", 5.4, 6.49, 6.95], ["Al", 8.28, 10.95, 4.7], ["Al", 5.96, 10.55, 2.64], ["Al", 4.42, 4.65, 4.77], ["Al", 4.43, 11.02, 11.3], ["Al", 4.99, 6.36, 0.55], ["Al", 0.56, 10.81, 8.57], ["Ru", 5.06, 0.22, 0.81], ["Ru", 2.09, 10.52, 4.76], ["Ru", 0.26, 5.88, 1.24], ["Ru", 10.4, 3.32, 10.66], ["Ru", 5.87, 4.01, 6.66], ["Ru", 11.28, 7.38, 10.14], ["Ru", 1.48, 8.64, 9.39], ["Ru", 4.66, 4.03, 1.36], ["Ru", 0.82, 0.55, 4.33], ["Ru", 9.56, 12.04, 6.83], ["Ru", 4.11, 8.01, 5.51], ["Ru", 2.31, 0.01, 11.66], ["Ru", 7.57, 2.28, 10.33], ["Ru", 9.65, 3.09, 4.45], ["Ru", 4.92, 0.15, 8.25], ["Ru", 2.25, 1.34, 9.04], ["Ru", 3.26, 0.29, 3.07], ["Ru", 3.37, 6.94, 11.19], ["Ru", 10.46, 11.09, 9.25], ["Ru", 10.89, 3.46, 7.2], ["Ru", 5.92, 10.27, 9.51], ["Ru", 6.88, 10.28, 0.22], ["Ru", 4.39, 1.39, 5.69], ["Ru", 7.43, 2.52, 2.33], ["Ru", 0.38, 10.79, 0.4], ["Ru", 6.54, 6.28, 10.8], ["Ru", 7.54, 7.14, 3.81], ["Ru", 10.02, 5.81, 4.24], ["Ru", 3.09, 10.9, 9.08], ["Ru", 9.4, 8.46, 8.28], ["Ru", 1.06, 2.97, 2.19], ["Ru", 9.96, 9.78, 11.98], ["Ru", 10.54, 11.35, 3.89], ["Ru", 7.47, 5.74, 1.05], ["Ru", 1.53, 7.66, 5.09], ["Ru", 4.72, 2.67, 9.09], ["Ru", 6.4, 0.17, 3.82], ["Ru", 10.14, 8.58, 3.32], ["Ru", 1.87, 4.69, 5.01], ["Ru", 1.24, 4.32, 7.91], ["Ru", 0.58, 4.69, 10.9], ["Ru", 6.25, 9.68, 5.0], ["Ru", 4.3, 8.96, 0.97], ["Ru", 12.12, 0.64, 7.54], ["Ru", 11.53, 1.23, 0.18], ["Ru", 11.15, 7.76, 5.65], ["Ru", 4.6, 6.62, 3.11], ["Ru", 4.1, 5.5, 8.84], ["Ru", 7.69, 12.42, 8.66], ["Ru", 7.63, 6.07, 7.87]]}, "notes_on_the_results": {"doubts": ["Above about 300 µΩ·cm, localisation and the functionals' too small gaps matter, so the true value may be far higher.", "Up to 4 of a cell's light atoms ended within 1.6 Å of another, and so are bonded to each other.", "A relaxation stopped early, with forces of up to 0.17 eV/Å and pressures of up to 0.1 GPa."]}, "run_times": ["melting and quenching, on the learned potential PET-MAD-XS, 3 runs (140 atoms): 1,182 to 1,356 s each on 4 vCPUs (Intel Xeon).", "relaxations with the learned potential PET-MAD, and not DFT, 3 runs (140 atoms): 24 to 28 s each on 4 vCPUs (AMD EPYC).", "PBEsol relaxation, in VASP, 11 runs (140 atoms): 1,166 to 1,961 s each on 32 vCPUs (AMD EPYC, Intel Xeon).", "r²SCAN single point with optical matrix elements, in VASP, 3 runs (140 atoms): 685 to 765 s each on 32 vCPUs (AMD EPYC, Intel Xeon).", "PBEsol single point with optical matrix elements, in VASP, 3 runs (140 atoms): 338 to 372 s each on 32 vCPUs (AMD EPYC, Intel Xeon).", "LDA single point with optical matrix elements, in VASP, 3 runs (140 atoms): 379 to 546 s each on 32 vCPUs (AMD EPYC, Intel Xeon)."]}